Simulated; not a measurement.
{"formula": "ScCuGe2", "space_group": "Cmcm", "property": "optical response and colour of a metal", "method": {"name": "r²SCAN", "program": "dft", "known_error": "In our tests on 21 metals, its reflectance near 633 nm missed the measured one by 4 percentage points in the median, but by 19 to 28 in copper, TiN and AuAl₂, and in an earlier test by 38 in VN."}, "notes": ["The spectrum is that of independent particles, without local fields or spin–orbit coupling. The free electrons' damping isn't calculated, but taken as 0.1 eV. The transitions between bands are smeared by 0.1 eV, and their lifetimes, which would smooth peaks and dips, are left out.", "A reflectance is a flat surface's at normal incidence, and the colour is that of its mirror reflection in daylight. They and ε are means over polarisations. The film is free-standing and has that mean ε, and the sunlight is AM1.5G. The sphere is far smaller than the wavelength, and a value for a range is a mean over photon energy.", "r²SCAN puts the filled d bands of Cu too high, so any transitions from them begin too low, in a true metal by some tenths of an eV.", "The lowest plasmon is taken as the first energy at which ε₁ rises through zero with an ε₂ under 2, or under 5 if that zero is sharp. The strongest peak of energy loss can lie far higher. Over 8 eV ε₁ often grazes zero, so the plasmon can be many eV wide, and another zero could have counted. Its energy hasn't been tested against measurement."], "values": {"unscreened_plasma_energy_of_free_electrons_eV": 4.31, "least_unscreened_plasma_energy_over_polarisations_eV": 2.85, "polarisation_of_plasmon_and_onset": "along c", "lowest_plasmon_eV": 15.91, "interband_onset_eV": null, "reflectance_percent": {"450 nm": 56, "550 nm": 61, "633 nm": 61, "650 nm": 61}, "permittivity_at_633_nm": {"ε1": -3.2, "ε2": 23}, "interband_ε2": {"0.5 eV": 64, "0.75 eV": 60, "1 eV": 53, "1.25 eV": 34, "1.5 eV": 28, "2 eV": 23, "3 eV": 16, "5 eV": 9.1}, "plasmonic_quality_−ε1/ε2_at_633_nm": 0.14, "colour_CIELAB": {"L*": 82, "a*": -1, "b*": 3, "C*": 3}, "sunlight_absorbed_by_an_opaque_piece_percent": 37, "daylight_through_a_10_nm_film_percent": 20, "width_of_hyperbolic_range_eV": 0.0, "absorption_of_a_small_sphere_in_water_um2_per_um3": {"400 to 700 nm": 13, "700 to 1350 nm": 4.0}, "mean_interband_ε2_from_800_to_2500_nm": 47}, "structure": {"cell": {"a": 3.785, "b": 17.053, "c": 4.211}, "sites": [["Sc", "4c", 0, 0.0983, 0.25], ["Cu", "4c", 0, 0.3312, 0.25], ["Ge", "4c", 0, 0.4644, 0.25], ["Ge", "4c", 0, 0.7428, 0.25]], "relaxed_in": "r²SCAN", "starting_structure": "a guess, made by putting other elements into a known structure and scaling its cell"}, "ground_state": {"method": "r²SCAN", "program": "dft", "energy_above_hull_meV_per_atom": 180, "magnetic_order": "none"}, "notes_on_the_results": {"notes": ["The free electrons' plasma energy is 4.31 eV (4.2 along a, 2.8 along b and 5.4 along c). The plasmon is given for light polarised along c, where the crystal conducts best. With the transitions between bands, the lowest plasmon lies at 15.91 eV, where that polarisation's ε₁ rises through zero and ε₂, with the free electrons' part, is 0.32.", "For light polarised along c, the ε₂ of the transitions between bands is already over 1 at 0.3 eV, the lowest energy that is looked at, so no onset is given. A clear window, in which it stays under 1 just above the plasmon, is looked for only where the plasmon lies under 5 eV.", "At 633 nm, by axis, ε is −5.2 + 21i along a, 14 + 22i along b and −18 + 25i along c. Depending on the polarisation, it reflects 60% along a, 51% along b and 73% along c, a contrast of 22 points.", "The absorption of a small sphere of it in water has no strong, clear peak between 0.5 and 5 eV, but rises to 58 μm² per μm³ by 5 eV. The sphere's plasmon needs ε₁ near −3.5 and a small ε₂.", "From 0.45 eV to 2.97 eV, ε₁ is negative for one polarisation and positive for another, and that is the widest of several such stretches. But to count as hyperbolic it has to be larger in size than ε₂ in both, and no such range is 0.05 eV wide. Within that stretch it comes nearest at 1.88 eV, where ε is −5.8 + 22i along a, 13 + 20i along b and −20 + 27i along c."]}, "run_times": {"this_property": ["r²SCAN single point with independent-particle optics (8 atoms, 450 k-points, 225-point k-mesh for the optics, 111 bands, k·p interpolation between the k-points): 80 s on 4 vCPUs (AMD EPYC)."]}}